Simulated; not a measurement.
{"formula": "Ba3Bi2", "space_group": "R-3c", "property": "refractive index and optical absorption", "method": {"name": "r²SCAN+rVV10 by independent particles, moved to HSE06's gap, without excitons, local fields, phonons or spin–orbit coupling", "program": "dft", "known_error": "In our tests on 54 crystals with direct gaps over 1.2 eV, it missed the refractive index measured below the gap by 3% on average, while Abbe numbers were about a quarter too high, and absorption near the edge was often only half the measured."}, "notes": ["The onsets share the error of HSE06's gap. In our tests on 56 compounds of Tl, Pb or Bi, HSE06 without spin–orbit coupling missed the measured gap by 0.5 eV on average, and was usually too wide.", "The remaining notes are on the crystal's structure and ground state.", "The ground state's two gaps alone don't show whether spin–orbit coupling has inverted the bands.", "Without spin–orbit coupling, the gap in r²SCAN+rVV10 of a compound of Pb, Bi or Po can be far wider than the real one, as it is in PbTe and Bi₂Te₃.", "With spin–orbit coupling a gap in r²SCAN+rVV10 is usually too narrow, unless the bands are inverted, so it needn't be nearer the real one than the gap without."], "caution": "Some of these results are doubtful; see the notes after them.", "values": {"refractive_index_at_long_wavelengths": 2.84, "electronic_permittivity": 8.05, "refractive_index_at_589_nm": 3.62, "refractive_index_at_589_nm_by_polarisation": {"across c": 3.67, "along c": 3.58}, "birefringence_at_long_wavelengths": 0.127, "birefringence_at_589_nm": 0.092, "abbe_number": null, "onset_of_direct_absorption_at_1_per_μm_eV": 1.21, "onset_above_band_gap_eV": 0.13, "onset_of_direct_absorption_at_10_per_μm_eV": 1.84, "direct_absorption_at_589_nm_per_μm": 29, "efficiency_of_an_ideal_solar_cell_0.5_μm_thick_by_direct_absorption_percent": 27.7}, "structure": {"cell": {"a": 8.956, "c": 22.99}, "sites": [["Ba", "18e", 0.2909, 0, 0.25], ["Bi", "12c", 0, 0, 0.1431]], "relaxed_in": "r²SCAN+rVV10", "starting_structure": "a calculated one from the Alexandria database"}, "ground_state": {"method": "r²SCAN+rVV10", "program": "dft", "energy_above_hull_meV_per_atom": 108, "magnetic_order": "none"}, "notes_on_the_results": {"notes": ["Every transition is moved up by 0.16 eV, which makes the least direct gap 1.18 eV, as in HSE06. The band gap in HSE06 is 1.08 eV, and without phonons nothing is absorbed between the two.", "The transition across r²SCAN+rVV10's least direct gap, at Γ, is allowed: its Kane energy 2|p|²/m is 3.28 eV, as a mean over polarisations (2.0 across c and 5.8 along c). That is summed over the 3 transitions within about 0.03 eV of the lowest.", "The polarisations' onsets lie close together: their spread, from where one reaches 1 per μm to where all do, is 0.04 eV.", "Up to 8 eV, the mean ε₂, smoothed by 0.1 eV, has peaks of 11 at 2.3 eV, 8.0 at 3.2 eV and 8.1 at 4.5 eV.", "Light of 589 nm lies above the direct gap, so the index there is the real part of a complex one, which we haven't tested and which can change fast with the wavelength. The mean index doesn't rise from 656 nm to 486, where it is 4.02 and 2.76, so it has no Abbe number.", "Sunlight (AM1.5G) offers 44.7 mA/cm² above the band gap of 1.08 eV, of which a film 500 nm thick on a mirror, with no reflection at its front, absorbs 38.6 by direct transitions. With only the radiative loss of a perfect absorber with that gap, a film's efficiency would be 27.7%.", "Spin–orbit coupling, which is left out, narrows the least direct gap by 0.40 eV, and may move the onsets by as much. A solar cell's efficiency could be far from this one.", "The remaining notes are on the crystal's structure and ground state.", "The crystal lies 108 meV per atom above another structure of this formula, one built by analogy with a form of Ba₃P₂, in space group I-42d."]}, "run_times": {"this_property": ["HSE06 single point with band energies (10 atoms, 3×3×3 k-mesh, bands at 4 k-points): 38 s on 16 vCPUs (Intel Xeon).", "r²SCAN+rVV10 single point with independent-particle optics (10 atoms, 4×4×4 k-mesh, 176 bands, k·p interpolation between the k-points): 2.1 min on 4 vCPUs (Intel Xeon).", "r²SCAN+rVV10 single point with independent-particle optics (10 atoms, 4×4×4 k-mesh, 1 k-point for the optics, 51 empty bands): 64 s on 4 vCPUs (Intel Xeon).", "Together these used 23 vCPU-minutes."]}}